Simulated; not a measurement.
{"formula": "Ca2CoNbO6", "space_group": "P2_1/c", "property": "band gap", "method": {"name": "HSE06, without phonons or spin–orbit coupling, but for the values that name the coupling", "program": "dft", "known_error": "In our tests on eight compounds of Cr, Fe, Co or Ni without moments, HSE06's gap was always wider than the measured one, by 0.5 to 2.3 eV, about as much as it lay above plain r²SCAN's."}, "notes": ["If this gap lies between the filled and the empty d levels of Co, HSE06 may overstate it, since in pyrite it sets such levels over 1 eV farther apart than GW does (Zhang and Jiang, 2021, Front. Chem. 9, 747972).", "Coordinates of k are in the reciprocal axes of the conventional cell."], "structure": {"cell": {"a": 5.351, "b": 5.419, "c": 9.276, "beta": 124.98}, "sites": [["Ca", "4e", 0.2398, 0.0404, 0.7484], ["Co", "2a", 0, 0, 0], ["Nb", "2d", 0.5, 0, 0.5], ["O", "4e", 0.1682, 0.2147, 0.4623], ["O", "4e", 0.2465, 0.7079, 0.461], ["O", "4e", 0.3198, 0.0164, 0.2459]], "relaxed_in": "r²SCAN+U (U = 2.3 eV on Co)", "starting_structure": "a calculated one from the Alexandria database"}, "values": {"band_gap_eV": 3.57, "gap_type": "indirect", "valence_top_at": "zone-boundary point k = (0.5, 0.5, −0.5)", "conduction_bottom_at": "Γ", "least_direct_gap_eV": 3.61, "least_direct_gap_at": "Γ", "band_gap_with_spin_orbit_eV": 3.55}, "ground_state": {"method": "r²SCAN+U", "program": "dft", "energy_above_hull_meV_per_atom": 20, "band_gap_eV": 2.34, "magnetic_order": "none"}, "notes_on_the_results": {"notes": ["The gap with spin–orbit coupling is HSE06's, less the 0.02 eV that the coupling takes from the gap in r²SCAN on this structure."]}, "run_times": {"this_property": ["HSE06 single point with band energies (20 atoms, 54 k-points, bands at 8 k-points): 31 s on 16 vCPUs (AMD EPYC).", "r²SCAN single point (20 atoms, 36 k-points): 11 s on 4 vCPUs (AMD EPYC).", "r²SCAN single point (20 atoms, 200 k-points): 12 s on 16 vCPUs (AMD EPYC).", "r²SCAN single point with band energies, 3 runs (20 atoms, 36 k-points): from 9 s (bands at 45 k-points) to 12 s (bands at 97 k-points) on 16 vCPUs (AMD EPYC), summing to 31 s.", "r²SCAN+SOC single point with band energies (20 atoms, 36 k-points, with a search for the band edges over many further k-points): 11 s on 16 vCPUs (AMD EPYC).", "Together these used 23 vCPU-minutes.", "Of these, the runs added for a hybrid functional (methods run: HSE06) used 8.3 vCPU-minutes.", "Of these, the runs added for a study of the band edges with spin–orbit coupling (methods run: r²SCAN, r²SCAN+SOC) used 15 vCPU-minutes.", "A calculation may also rest on runs that weren't added for it."]}}